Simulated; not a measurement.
{"formula": "C24H18CuN2O8", "space_group": "P-1", "property": "band gap and magnetic moments under pressure", "method": {"name": "r²SCAN+rVV10, from cells of slightly less and more volume with the shape and atoms relaxed, at 0 K", "program": "dft", "known_error": "In our tests of r²SCAN on nine mostly stiff crystals without moments, the gap's dE/d ln V was on average 1.0 eV from the measured one and its dE/dP 7 meV per GPa, though a soft crystal's error per GPa can be many times that, and those tests say nothing of a magnet's slopes."}, "notes": ["Its molecules, chains or layers are only weakly bound to one another, so the modulus, and any slope per GPa, is rough.", "The remaining notes are on the crystal's structure and ground state.", "r²SCAN binds monovalent Cu in oxides too weakly against divalent Cu and the metal, by about 0.1 eV for each Cu atom in our test against measurement. So it makes Cu₂O unstable against CuO and Cu, though the real one is stable.", "Without a U, the gap in r²SCAN+rVV10 of a compound with moments on an open d shell can be several times too narrow.", "r²SCAN+rVV10 can choose the wrong magnetic order, or give one to a crystal that really has none."], "caution": "Some of these results are doubtful; see the notes after them.", "values": {"gap_slope_with_pressure_meV_per_GPa": 17.9, "gap_slope_with_log_volume_eV": -0.21, "least_direct_gap_slope_with_log_volume_eV": -0.16, "log_moment_slope_with_log_volume": null, "hydrostatic_bulk_modulus_GPa": 11.9}, "structure": {"cell": {"a": 6.457, "b": 8.094, "c": 10.942, "alpha": 83.37, "beta": 77.25, "gamma": 76.56}, "sites": [["N", "2i", 0.042, 0.9871, 0.1739], ["H", "2i", 0.0294, 0.2509, 0.7891], ["H", "2i", 0.074, 0.2505, 0.5604], ["H", "2i", 0.097, 0.2422, 0.3777], ["H", "2i", 0.1197, 0.2227, 0.1526], ["H", "2i", 0.2476, 0.4496, 1.0032], ["H", "2i", 0.387, 0.0305, 0.8925], ["H", "2i", 0.387, 0.6226, 0.4413], ["H", "2i", 0.4757, 0.2225, 0.3169], ["H", "2i", 0.4839, 0.87, 0.3043], ["Cu", "1a", 0, 0, 0], ["C", "2i", 0.0078, 0.9972, 0.4319], ["C", "2i", 0.0068, 0.1434, 0.747], ["C", "2i", 0.0286, 0.1421, 0.6186], ["C", "2i", 0.063, 0.1307, 0.3472], ["C", "2i", 0.0781, 0.1214, 0.2204], ["C", "2i", 0.3307, 0.4316, 0.9067], ["C", "2i", 0.3309, 0.7424, 0.88], ["C", "2i", 0.3823, 0.2718, 0.8599], ["C", "2i", 0.3892, 0.5714, 0.8308], ["C", "2i", 0.4626, 0.6083, 0.3433], ["C", "2i", 0.4815, 0.2539, 0.7333], ["C", "2i", 0.502, 0.4494, 0.2951], ["O", "2i", 0.1836, 0.7696, 0.9782], ["O", "2i", 0.3329, 0.1369, 0.9378], ["O", "2i", 0.4246, 0.8567, 0.8183], ["O", "2i", 0.4391, 0.319, 0.3722]], "relaxed_in": "r²SCAN+rVV10", "starting_structure": "a measured one from the Crystallography Open Database"}, "ground_state": {"method": "r²SCAN+rVV10", "program": "dft", "energy_above_hull_meV_per_atom": 224, "band_gap_eV": 1.21, "magnetic_order": "ferromagnetic", "kind_of_order_is_decided_in_this_method": false}, "notes_on_the_results": {"notes": ["With 2% less and more volume (steps of 0.02 in ln V), and the shape and atoms relaxed, in the same magnetic order, the pressure changes by +0.26 and −0.21 GPa, which is a bulk modulus of 11.9 GPa. Each 1% of volume changes a by 0.70%, b by 0.09% and c by 0.05%, and the angles too.", "The r²SCAN+rVV10 gap changes by +4 meV when squeezed and by −4 meV when stretched, so dE/d ln V is −0.21 eV and dE/dP is 17.9 meV per GPa.", "The least direct gap changes by +4 meV when squeezed and by −2 meV when stretched, so its dE/d ln V is −0.16 eV and its dE/dP is 13.1 meV per GPa.", "The moments are too weak for a slope, at 0.022 μB per atom. From the squeezed cell to the stretched one, the integral of the spin density's size is 0.022, 0.022 and 0.022 μB per atom.", "A slope of under 1 eV in the volume is within the method's error, so even its sign is unsure.", "The remaining notes are on the crystal's structure and ground state.", "The magnetic order is undecided, since the lowest states are too close to rank with confidence."]}, "run_times": {"this_property": ["r²SCAN+rVV10 relaxation in a fixed cell, 11 runs (53 atoms, 72 k-points, spin-polarised): from 43 s (1 step) to 3.3 min (9 steps) on 16 vCPUs (AMD EPYC), summing to 21 min.", "r²SCAN+rVV10 single point with band energies, 3 runs (53 atoms, 72 k-points, bands at 38 k-points, spin-polarised): 45 to 52 s each on 16 vCPUs (AMD EPYC), summing to 2.4 min.", "Together these used 6.3 vCPU-hours."]}}